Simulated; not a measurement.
{"formula": "NiAs2", "space_group": "Pnnm", "property": "phonon spectrum", "method": {"name": "harmonic phonons by finite displacements in r²SCAN", "program": "The DFT code for the forces and phonopy 4.13 for the interpolation, with our own scripts for the force constants and sums", "known_error": "In our tests on crystals that r²SCAN makes metals without moments, the entropy at 298 K was typically 2% from the measured one and at worst 13% too low (13 crystals), the highest optical frequency at Γ, without any longitudinal shift, typically 4% and at worst 14% (14), and the zone's boundary wasn't tested."}, "notes": ["The force constants are from frozen waves at 9 distinct wavevectors, on a superlattice that is at least 11 Å across.", "The electrons are smeared by 0.15 eV, which weakens any anomaly that comes from the Fermi surface.", "The sums over the modes are given whether or not the crystal survives to each temperature, and leave out anharmonicity, thermal expansion and the electrons' part.", "The k-points can move a metal's low modes far: in our tests a denser mesh raised one by half in one metal, and made a large imaginary one real in another.", "An instability that the Fermi surface causes between the calculated wavevectors could be missed, as could a weak one to a uniform strain.", "The Debye temperature is that of a Debye spectrum with the same mean frequency, and can lie far from the usual one, which rests on the sound waves.", "The dispersion's lines are in the reciprocal axes of the conventional cell, and run from Γ up to the wave that doubles the primitive cell. A point with * is interpolated, which is least sure for the lowest branches, and can make a real mode imaginary.", "Wavevectors q are in the reciprocal axes of the conventional cell."], "values": {"has_imaginary_modes": false, "highest_frequency_cm-1": 293, "optical_frequencies_at_gamma_cm-1": [126, 129, 142, 167, 175, 201, 229, 235, 244, 246, 248, 250, 273, 281, 293], "frequencies_at_zone_boundary_cm-1": {"q = (0, 1/2, 0)": [78, 78, 91, 91, 160, 160, 160, 160, 177, 177, 243, 243, 262, 262, 264, 264, 282, 282], "q = (1/2, 0, 1/2)": [81, 81, 120, 120, 179, 179, 183, 183, 223, 223, 238, 238, 241, 241, 255, 255, 286, 286], "q = (1/2, 0, 0)": [103, 103, 109, 109, 151, 151, 160, 160, 168, 168, 249, 249, 261, 261, 270, 270, 286, 286], "q = (1/2, 1/2, 0)": [105, 105, 123, 123, 127, 127, 156, 156, 214, 214, 218, 218, 263, 263, 271, 271, 291, 291], "q = (0, 0, 1/2)": [113, 113, 146, 146, 171, 171, 184, 184, 188, 188, 241, 241, 244, 244, 269, 269, 282, 282], "q = (1/2, 1/2, 1/2)": [116, 116, 140, 140, 160, 160, 162, 162, 223, 223, 240, 240, 253, 253, 264, 264, 278, 278], "q = (0, 1/2, 1/2)": [123, 123, 148, 148, 172, 172, 173, 173, 213, 213, 228, 228, 243, 243, 270, 270, 282, 282]}, "dispersion_cm-1": {"(ζ, 0, 0)": {"ζ = 0": [0, 0, 0, 126, 129, 142, 167, 175, 201, 229, 235, 244, 246, 248, 250, 273, 281, 293], "ζ = 1/8*": [31, 31, 46, 127, 130, 145, 165, 169, 197, 225, 237, 241, 250, 251, 255, 272, 281, 293], "ζ = 1/4*": [60, 60, 88, 128, 129, 150, 156, 161, 185, 212, 243, 243, 255, 258, 264, 269, 282, 291], "ζ = 3/8*": [84, 87, 118, 119, 137, 147, 156, 160, 168, 193, 247, 248, 258, 265, 265, 269, 283, 288], "ζ = 1/2": [103, 103, 109, 109, 151, 151, 160, 160, 168, 168, 249, 249, 261, 261, 270, 270, 286, 286]}, "(0, ζ, 0)": {"ζ = 0": [0, 0, 0, 126, 129, 142, 167, 175, 201, 229, 235, 244, 246, 248, 250, 273, 281, 293], "ζ = 1/8*": [21, 26, 43, 122, 125, 147, 166, 175, 198, 223, 236, 243, 247, 251, 253, 272, 281, 292], "ζ = 1/4*": [41, 51, 83, 110, 121, 152, 165, 174, 191, 208, 238, 243, 253, 253, 260, 270, 280, 290], "ζ = 3/8*": [60, 73, 95, 102, 130, 156, 162, 174, 183, 187, 241, 243, 257, 259, 264, 266, 280, 286], "ζ = 1/2": [78, 78, 91, 91, 160, 160, 160, 160, 177, 177, 243, 243, 262, 262, 264, 264, 282, 282]}, "(0, 0, ζ)": {"ζ = 0": [0, 0, 0, 126, 129, 142, 167, 175, 201, 229, 235, 244, 246, 248, 250, 273, 281, 293], "ζ = 1/8*": [34, 35, 55, 129, 137, 150, 170, 171, 197, 229, 233, 244, 245, 248, 253, 274, 281, 293], "ζ = 1/4*": [66, 73, 105, 137, 158, 158, 165, 176, 191, 224, 234, 241, 244, 248, 259, 274, 280, 291], "ζ = 3/8*": [93, 108, 144, 145, 148, 170, 177, 178, 189, 210, 239, 240, 243, 247, 264, 272, 280, 286], "ζ = 1/2": [113, 113, 146, 146, 171, 171, 184, 184, 188, 188, 241, 241, 244, 244, 269, 269, 282, 282]}}, "density_of_states": {"bin_width_cm-1": 20, "percent_of_modes": [0, 0, 1, 2, 4, 6, 8, 10, 13, 5, 5, 9, 14, 12, 11]}, "mean_frequency_cm-1": 198, "mean_frequency_by_element_cm-1": {"Ni": 228, "As": 183}, "debye_temperature_of_the_mean_frequency_K": 380, "widest_gap_cm-1": 0, "zero_point_energy_meV_per_atom": 36.8, "vibrational_free_energy_meV_per_atom": {"50 K": 37, "100 K": 34, "200 K": 20, "298 K": -5, "600 K": -124, "1000 K": -341}, "vibrational_entropy_J_per_K_mol_atoms": {"50 K": 1.7, "100 K": 7.8, "200 K": 20.0, "298 K": 28.8, "600 K": 45.4, "1000 K": 58.0}, "isochoric_heat_capacity_J_per_K_mol_atoms": {"50 K": 4.5, "100 K": 13.4, "200 K": 20.9, "298 K": 23.0, "600 K": 24.4, "1000 K": 24.8}, "isochoric_specific_heat_at_298_K_J_per_g_K": 0.331, "mean_on_site_force_constant_N_per_m": {"Ni": 194, "As": 164}, "rms_displacement_along_one_axis_at_298_K_Å": {"Ni": 0.067, "As": 0.072}, "rms_displacement_along_one_axis_at_0_K_Å": {"Ni": 0.038, "As": 0.038}, "rms_displacement_by_axis_at_298_K_Å": {"Ni": {"a": 0.069, "b": 0.062, "c": 0.071}, "As": {"a": 0.074, "b": 0.067, "c": 0.074}}}, "structure": {"cell": {"a": 4.756, "b": 5.771, "c": 3.554}, "sites": [["Ni", "2a", 0, 0, 0], ["As", "4g", 0.2045, 0.3703, 0]], "relaxed_in": "r²SCAN", "starting_structure": "a measured one from the Crystallography Open Database"}, "ground_state": {"method": "r²SCAN", "program": "dft", "energy_above_hull_meV_per_atom": 0, "magnetic_order": "none"}, "notes_on_the_results": {"notes": ["The zone's boundary is listed only where a wave doubles the cell. The softest mode there has 73% of its kinetic energy on As and 27% on Ni, and moves the atoms mostly along c.", "The spectrum has no gap wider than 6 cm⁻¹."]}, "run_times": {"this_property": ["r²SCAN single point (6 atoms, 1,152 k-points): 27 s on 4 vCPUs (AMD EPYC).", "r²SCAN single point, 39 runs: from 22 s (6 atoms, 1,152 k-points) to 2.3 min (24 atoms, 288 k-points) on 16 vCPUs, summing to 38 min.", "phonopy, phonon spectrum and thermal properties from given force constants (6 atoms): 2 s on 4 vCPUs (AMD EPYC).", "phonopy, phonon density of states from given force constants (6 atoms): 2 s on 4 vCPUs (AMD EPYC).", "phonopy, phonon dispersion from given force constants (6 atoms): 2 s on 4 vCPUs (AMD EPYC).", "Together these used 10 vCPU-hours."]}}